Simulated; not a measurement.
{"formula": "Gd2O3", "space_group": "C2/m", "property": "relaxed structure and formation energy", "method": {"name": "r²SCAN", "program": "dft", "known_error": "On oxides and halides in our tests, it missed measured formation enthalpies by 0.07 eV per atom and volumes by 1% on average. Its competing phases and elements may have used one too. Put on one zero, their energies agreed within 0.13 meV per atom in nine of ten, but about one magnetic run in fifty ended in another state."}, "notes": ["A learned potential took the relaxation's first steps, and DFT finished it. No distortion of lower symmetry was looked for, except any that an order of spins or orbitals brings, so the crystal may be unstable against one.", "The hull is built from a list of measured and predicted phases of these elements, in the same method. Most of those were relaxed by a learned potential and then loosely by DFT, which in a few left the potential's cell as it was.", "A label such as Gd1 counts that element's sites, in the structure's order.", "The formation energy is relative to ferromagnetic hcp Gd and O₂ molecules.", "A real form can lie above another if it is made at high pressure or temperature. DFT can also misrank two forms, as r²SCAN puts rutile above anatase, and hcp Co above bcc.", "Its gap is called direct or indirect in the zone of the magnetic cell, which is twice as large as the crystal's primitive cell and folds its bands.", "The gap in r²SCAN is typically 20 to 30% too narrow, by our tests.", "r²SCAN can choose the wrong magnetic order, or give one to a crystal that really has none."], "caution": "Some of these results are doubtful; see the notes after them.", "structure": {"cell": {"a": 14.123, "b": 3.563, "c": 8.756, "beta": 100.09}, "sites": [["Gd", "4i", 0.1349, 0, 0.4883], ["Gd", "4i", 0.1905, 0, 0.1377], ["Gd", "4i", 0.4669, 0, 0.1871], ["O", "2a", 0, 0, 0], ["O", "4i", 0.0281, 0, 0.6565], ["O", "4i", 0.2954, 0, 0.3754], ["O", "4i", 0.3249, 0, 0.0288], ["O", "4i", 0.3719, 0, 0.7165]], "relaxed_in": "r²SCAN", "before_relaxation": {"source": "a calculated one from the Materials Project", "space_group": "C2/m", "cell": {"a": 14.137, "b": 3.563, "c": 8.762, "beta": 100.06}, "sites": [["Gd", "4i", 0.135, 0, 0.4879], ["Gd", "4i", 0.1906, 0, 0.1379], ["Gd", "4i", 0.467, 0, 0.1867], ["O", "2a", 0, 0, 0], ["O", "4i", 0.0281, 0, 0.6564], ["O", "4i", 0.2947, 0, 0.376], ["O", "4i", 0.3249, 0, 0.029], ["O", "4i", 0.3718, 0, 0.7166]]}}, "values": {"formation_energy_eV_per_atom": -3.701, "energy_above_hull_meV_per_atom": 21, "cohesive_energy_eV_per_atom": 7.01, "band_gap_eV": 3.99, "gap_is_direct": false, "least_direct_gap_eV": 4.02, "density_g_per_cm3": 8.32, "volume_Å3_per_atom": 14.46, "magnetic_order": "antiferromagnetic", "kind_of_order_is_decided_in_this_method": true, "net_moment_μB_per_formula_unit": 0.0, "dimensions_of_bonding": 3, "is_polar": false, "nearest_neighbours_Å": {"Gd–O": 2.23}, "neighbours": {"Gd1": "7 O at 2.27 to 2.63 Å", "Gd2": "7 O (6 at 2.27 to 2.44 and 1 at 2.75 Å)", "Gd3": "6 O at 2.23 to 2.52 Å [GdO₆ octahedron, uneven bonds, angles 81 to 108°; 1 more O at 3.16 Å]", "O1": "6 Gd (4 at 2.52 and 2 at 2.75 Å)", "O2": "4 Gd (2 at 2.24, 1 at 2.29 and 1 at 2.43 Å)", "O3": "4 Gd (2 at 2.27, 1 at 2.33 and 1 at 2.63 Å)", "O4": "4 Gd (1 at 2.23, 1 at 2.27 and 2 at 2.29 Å)", "O5": "5 Gd (1 at 2.29, 2 at 2.44 and 2 at 2.52 Å)"}, "shortest_distances_of_other_pairs_Å": {"Gd–Gd": 3.3}, "lowest_mixture_of_other_formulas": [{"formula": "Gd7O12", "space_group": "R-3", "share_of_atoms": 0.76, "formation_energy_eV_per_atom": -3.339, "structure_is_by_analogy": true}, {"formula": "GdO", "space_group": "Fm-3m", "share_of_atoms": 0.24, "formation_energy_eV_per_atom": -2.962, "structure_is_by_analogy": true}], "energy_above_that_mixture_meV_per_atom": -452}, "measured": ["The measured optical gap is about 5.1 eV, at an unstated temperature, by electron energy-loss spectroscopy, on a thinned polycrystal, taken here to be of the form with space group C2/m (Liou et al., RSC Advances, 2022).", "The measured magnetic order is antiferromagnetic, at low temperature (quoted by Raju et al., arXiv:cond-mat/9906043, 1999).", "The measured Néel temperature is 3.8 K (quoted by Raju et al., arXiv:cond-mat/9906043, 1999).", "The measured isotropic shear modulus is 58.8 GPa, extrapolated to zero porosity, at room temperature, on polycrystals (quoted by Suchomel, thesis, 1975). In a magnet, the spins and their domains can soften a measured modulus.", "The measured isotropic Young's modulus is 150.3 GPa, extrapolated to zero porosity, at room temperature, on polycrystals (quoted by Suchomel, thesis, 1975). In a magnet, the spins and their domains can soften a measured modulus.", "The measured Debye temperature is 362 K, by sonic resonance, on a polycrystal (Haglund and Hunter, Journal of the American Ceramic Society, 1973).", "The measured heat capacity is 21.02 J/(K·mol of atoms), at 298.15 K, from low-temperature heat-capacity measurements (assessed by Konings et al., Journal of Physical and Chemical Reference Data, 2014).", "The measured standard entropy is 31.42 J/(K·mol of atoms), at 298 K (quoted by Pan and Zhu, arXiv:2405.03515, 2024).", "A real order can be non-collinear, or repeat over a longer distance than any of the few arrangements that are calculated.", "Measured: density 8.298 g/cm³ (monoclinic).", "Measured: formation enthalpy -1819.6 kJ/mol (monoclinic, 298 K).", "Measured: formation enthalpy -1816 kJ/mol (B-type (monoclinic), 298.15 K, combustion calorimetry).", "Measured on Gd2O3 (Ia-3): volume 15.70 Å³/atom (diffraction)."], "notes_on_the_results": {"notes": ["Through its 7 O, Gd1 shares a face with 1 Gd, edges with 7 Gd, and corners with 6 Gd. Through its 7 O, Gd2 shares a face with 1 Gd, edges with 8 Gd, and corners with 6 Gd. Through its 6 O, Gd3 shares edges with 9 Gd, and corners with 5 Gd (Gd–O–Gd 116 to 180°).", "The crystal lies 21 meV per atom above another structure of this formula, a measured one (COD 4004084) in space group Ia-3. That structure has a formation energy of −3.722 eV per atom and 15.7 Å³ per atom, and is listed with 40 atoms in its primitive cell. On its own mesh of k-points, that structure's gap is 3.9 eV in r²SCAN (a full calculation may find another magnetic order, and a gap that differs by about 1 eV).", "The relaxed crystal is itself among the listed phases, one from the Materials Project, and the Materials Project or the COD lists a sample in its space group."]}, "run_times": {"relaxation_and_ground_state": ["r²SCAN single point, 19 runs (15 atoms, spin-polarised): from 9 s to 33 s (both of those: 60 k-points, light settings) on 4 vCPUs (AMD EPYC), summing to 5.4 min.", "r²SCAN single point, 31 runs (spin-polarised): from 6 s (30 atoms, 30 k-points, light settings) to 18 s (15 atoms, 240 k-points) on 16 vCPUs (AMD EPYC), summing to 4.3 min.", "r²SCAN relaxation (15 atoms, 60 k-points, spin-polarised, 5 steps): 7 s on 16 vCPUs (AMD EPYC).", "r²SCAN single point with band energies, 3 runs (30 atoms, 120 k-points, spin-polarised): from 20 s (bands at 15 k-points) to 40 s (bands at 54 k-points) on 16 vCPUs (AMD EPYC), summing to 84 s.", "Together these used 1.9 vCPU-hours."]}}